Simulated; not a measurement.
{"formula": "Pb3O2I2", "space_group": "Pnma", "property": "Bader charges", "method": {"name": "r²SCAN+rVV10, with Bader's analysis of the density", "program": "our DFT code", "known_error": "In our tests on over 100 crystals, our DFT code's and VASP's mean charges of an element differed by 0.01 e in the median, and by about 0.3 e at most, in perchlorates, where our DFT code's match a calculation with all the electrons."}, "notes": ["Sites are numbered by element in the order of the structure's list, and are given only where an element's atoms differ by 0.05 e or more.", "A Bader charge is not an oxidation state: in a salt it's usually smaller, and in an alloy it also counts how the atoms share the space.", "Our own script averages the atoms' charges, and gives any maximum of the density on a bond between two like atoms of a non-metal or metalloid to those atoms.", "The values leave out spin–orbit coupling.", "The remaining notes are on the crystal's structure and ground state.", "The gap in r²SCAN+rVV10 is typically 20 to 30% too narrow, by our tests.", "With spin–orbit coupling a gap in r²SCAN+rVV10 is usually too narrow, so it needn't be nearer the real one than the gap without."], "caution": "The crystal's structure or ground state is in some doubt; see the notes after the results.", "values": {"mean_charges_e": {"Pb": 1.22, "O": -1.24, "I": -0.6}, "charges_of_unlike_sites_e": {"Pb1": 1.3, "Pb2": 1.2, "Pb3": 1.18}, "mean_basin_volumes_Å3": {"Pb": 26.2, "O": 14.2, "I": 46.1}}, "structure": {"cell": {"a": 17.883, "b": 5.954, "c": 7.481}, "sites": [["Pb", "4c", 0.0279, 0.25, 0.1505], ["Pb", "4c", 0.108, 0.25, 0.7095], ["Pb", "4c", 0.3396, 0.25, 0.5253], ["O", "8d", 0.0742, 0.5001, 0.9171], ["I", "4c", 0.2406, 0.25, 0.169], ["I", "4c", 0.4353, 0.25, 0.9078]], "relaxed_in": "r²SCAN+rVV10", "starting_structure": "a measured one from the Crystallography Open Database"}, "ground_state": {"method": "r²SCAN+rVV10", "program": "our DFT code", "energy_above_hull_meV_per_atom": 0, "magnetic_order": "none"}, "notes_on_the_results": {"notes": ["The remaining notes are on the crystal's structure and ground state.", "The ground state's band edges weren't searched for again with spin–orbit coupling, so its gap with that may be too wide."]}, "run_times": {"this_property": ["Our DFT code, r²SCAN+rVV10 single point with Bader charges (28 atoms, 60 k-points): 32 s on 16 vCPUs (AMD EPYC)."]}}